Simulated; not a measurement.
{"formula": "AlSb", "space_group": "P4_2/mnm", "property": "orbital make-up of the electronic states", "method": {"name": "r²SCAN+rVV10, with Löwdin's projections of the states", "program": "our DFT code", "known_error": "In our tests on 61 crystals, our DFT code and VASP agreed within 0.05 eV on a centre and 1 point on a share nine times in ten, but another choice of orbitals often changes a share by 10 to 60% of itself, and typically moves a centre by 0.1 eV, or by 0.3 for an early metal's d and 0.7 for a metal's p."}, "notes": ["Our DFT code projects the states on free atoms' orbitals, made orthogonal by Löwdin's method, and our own script averages over energy, so counts and shares are approximate.", "A shell's centre is the mean energy of the middle 80% of its filled states, over all its element's atoms, and its marks are the means around their 10% and 90% points. Its count includes its share of the bonds, so a formally empty shell has one too.", "Energies are from the valence-band top, and states are counted down to −17 eV. A shell may have gaps between its marks, so its centre is a mean and needn't be a level. Weight in a distant band can pull a mark far out, and the centre too.", "The shares of the highest filled and the lowest empty state are means over any states that are degenerate with them. Those within 0.3 eV can differ, since a flatter band nearby can outweigh that state.", "The rest of the states lies in shells that aren't named, such as most elements' outer s, or in no orbital, as between the atoms.", "These states are calculated without spin–orbit coupling, which would split Sb 5p.", "The remaining notes are on the crystal's structure and ground state.", "Without spin–orbit coupling, a narrow gap in r²SCAN+rVV10 of a compound of Sb, Te, Hg or Tl can be too wide as well as too narrow.", "With spin–orbit coupling a gap in r²SCAN+rVV10 is usually too narrow, so it needn't be nearer the real one than the gap without."], "structure": {"cell": {"a": 7.489, "c": 4.374}, "sites": [["Al", "4f", 0.1721, 0.1721, 0], ["Sb", "4g", 0.1864, 0.8136, 0]], "relaxed_in": "r²SCAN+rVV10", "starting_structure": "a calculated one from the Alexandria database"}, "values": {"filled_shells": {"Al 3p": {"electrons_per_atom": 1.9, "centre_eV": null, "lower_mark_eV": null, "upper_mark_eV": -1.1}, "Sb 5s": {"electrons_per_atom": 1.4, "centre_eV": -9.46, "lower_mark_eV": -10.5, "upper_mark_eV": -6.1}, "Sb 5p": {"electrons_per_atom": 3.7, "centre_eV": -2.56, "lower_mark_eV": -5.3, "upper_mark_eV": -0.9}}, "shares_within_0.3_eV_of_the_valence_band_top_percent": {"Sb 5p": 83, "Al 3p": 14, "the rest": 3}, "shares_within_0.3_eV_of_the_conduction_band_bottom_percent": {"Al 3p": 33, "Sb 5s": 18, "Sb 5p": 11, "the rest": 38}, "shares_of_the_highest_filled_state_percent": {"Sb 5p": 87, "Al 3p": 11, "the rest": 2}, "shares_of_the_lowest_empty_state_percent": {"Al 3p": 34, "Sb 5s": 20, "Sb 5p": 6, "the rest": 39}}, "ground_state": {"method": "r²SCAN+rVV10", "program": "our DFT code", "energy_above_hull_meV_per_atom": 84, "magnetic_order": "none"}, "notes_on_the_results": {"notes": ["Part of Al 3p lies far down, among the s bands, which pull its lower mark down to −9.7 eV, and can pull its centre too, which comes out at −3.75 eV, so neither is given as a value.", "The remaining notes are on the crystal's structure and ground state.", "The crystal lies 84 meV per atom above another structure of this formula, a measured one (COD 9008832) in space group F-43m."]}, "run_times": {"this_property": ["Our DFT code, r²SCAN+rVV10 single point with density of states (8 atoms, 96 k-points, 832-point k-mesh for the density of states): 11 s on 16 vCPUs (AMD EPYC)."]}}